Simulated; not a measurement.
{"formula": "Er2Ni2Ga", "space_group": "Immm", "property": "plasma frequency and Fermi velocity", "method": {"name": "r²SCAN", "program": "Our DFT code and BoltzTraP2 26.3.1", "known_error": "In our tests on 28 metals, its plasma frequencies missed the measured ones by 13% in the median and were mostly too high, most of all in the magnets Fe and FeSn, at 1.7 and 2.6 times the measured."}, "notes": ["BoltzTraP2 interpolated the bands from 356 irreducible k-points. The sums over the Fermi surface are at 300 K, without spin–orbit coupling. The plasma frequency is Drude's, unscreened. All electrons are taken to have one mean free path λ, which isn't calculated. Correlations that make electrons heavier are left out.", "The remaining notes are on the crystal's structure and ground state.", "Er is calculated as trivalent, with its 4f electrons held in the core, so their moment and levels are left out. Its PAW file is pslibrary's, regenerated with an added f projector that was set by agreement with VASP."], "caution": "The crystal's structure or ground state is in some doubt; see the notes after the results.", "values": {"plasma_frequency_eV": 4.05, "rms_fermi_velocity_1e5_m_per_s": 4.58, "resistivity_times_mean_free_path_1e-16_ohm_m2": 14.6, "lowest_plasma_frequency_eV": 2.65, "highest_plasma_frequency_eV": 5.17, "resistivity_times_mean_free_path_along_best_axis_1e-16_ohm_m2": 10.3, "resistivity_times_mean_free_path_along_worst_axis_1e-16_ohm_m2": 27.6}, "structure": {"cell": {"a": 4.144, "b": 5.274, "c": 8.083}, "sites": [["Er", "4i", 0, 0, 0.2984], ["Ni", "4g", 0, 0.2673, 0], ["Ga", "2b", 0, 0.5, 0.5]], "relaxed_in": "r²SCAN", "starting_structure": "a calculated one from the Open Quantum Materials Database"}, "ground_state": {"method": "r²SCAN", "program": "our DFT code", "energy_above_hull_meV_per_atom": 0, "magnetic_order_without_4f_moments": "none"}, "notes_on_the_results": {"notes": ["The plasma frequency is 5.17 eV along a, 3.94 along c and 2.65 along b, with a root mean square of 4.05.", "The resistivity times λ is 10.3 × 10⁻¹⁶ Ω m² along a, 13.9 along c and 27.6 along b, with a harmonic mean of 14.6.", "The remaining notes are on the crystal's structure and ground state.", "Learned potentials relaxed some other structures of this formula and put them higher, and DFT didn't calculate them, so one may still be lower."]}, "run_times": {"this_property": ["Our DFT code, r²SCAN single point with band energies, 3 runs (5 atoms, 576 k-points): from 15 s (bands at 152 k-points) to 22 s (bands at 320 k-points) on 4 vCPUs (AMD EPYC), summing to 58 s.", "BoltzTraP2, band interpolation and Boltzmann transport, 2 runs (5 atoms, 4 bands): 4 s (152 irreducible k-points) and 4 s (356 irreducible k-points) on 4 vCPUs (Intel Xeon).", "Together these used 4.4 vCPU-minutes."]}}